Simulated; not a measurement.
{"conductor": "Cu (fcc)", "space_group": "Fm-3m (225)", "shape": "a free-standing (111) film", "atoms_in_the_bare_cut's_repeat": "Cu6", "cover_on_the_upper_face": "Cl", "nominal_thickness_nm_at_r²SCAN's_lattice": 1.24, "series": ["The (111) films of Cu (fcc), with Cl on the upper face", "Covers on the 1.24 nm (111) film of Cu (fcc)"], "about": "The ballistic conductance counts the channels that are open along the current, with the atoms at rest. It's the most that this perfect periodic structure could pass, with ideal contacts, and isn't a resistivity: a real line conducts far less once it's longer than a mean free path, and roughness can scatter its surface's states most.", "method": "Plane-wave PAW DFT in VASP, in r²SCAN, PBEsol and RPBE, at 450 eV, with the datasets Cl and Cu, about 13 Å of vacuum and no dipole correction. The structure is r²SCAN's, and in PBEsol and RPBE it's scaled evenly to that method's own bulk volume, without being relaxed again. The self-consistent run, which gives the work function, has a Gaussian smearing of 0.06 eV, and k-points that span 96 Å or more. In its fixed potential we took the bands and their slopes at 396 k-points in r²SCAN. Our own script then continued each level linearly across its cell of that mesh, found the chemical potential at 300 K, and averaged the number of open channels over the electrons' energies. The bulk's values are calculated likewise, along the same direction. The nominal thickness is that of a layer that holds the conductor's atoms at the bulk's mean volume for an atom. The adsorption energy is over the bare film and half of a molecule of Cl2, at 0 K and with no zero-point energy, so a negative one binds. 1 fΩ m² is 10⁻¹⁵ Ω m², and one quantum is 77.5 µS.", "structure_found_by": "It's a flat cut through the crystal. It keeps r²SCAN's bulk lattice along its plane, in the shortest repeat. PBEsol relaxed all its atoms, both as cut and from a shaken start with no symmetry. The shaken one ended no lower, to within 4 meV, so r²SCAN then relaxed the other. Longer repeats and other packings weren't searched, so it needn't be the lowest form, and a real film might reconstruct or break up. One Cl atom in each 2 of those repeats was then set on the upper face at 6 places in turn, and the whole film was shaken and relaxed in PBEsol. Those ended up to 0.11 eV apart, and r²SCAN relaxed the lowest, in any symmetry that it nearly had and that cost it no energy. It did the same for the next that was over 0.02 eV higher, and this is the lower of the two. Other coverages, other orders and starts beneath the face weren't tried. The cover has one atom in every 2 repeats of the bare film, or 9.0 per nm². It's perfectly ordered, so it changes the bands but scatters nothing. Its atoms lie 2.5 Å apart, in rows that are 4.4 Å apart and run at 60° to [10-1] and 30° to [1-21]. r²SCAN's relaxation has 0.1 eV of smearing, and k-points that span 40 Å or more. With those it also tried a start with parallel moments and one with mixed signs. The cell is 0.007 eV lower with moments, so it was relaxed again with them, and the other methods start from those. Each method's final run also started from larger moments, whose state is taken, with no further relaxation, if it's over 3 meV lower. Another magnetic order may be lower still.", "tests": "Our sums gave free electrons' exact conductance within 1% in one, two and three dimensions, but they can miscount at a node or a small gap, usually upwards, unless the mesh there is very fine. Several metals' bulk conductances are within about 1% of those that a second code, our DFT code, gave by another method, and CoSi's and CuAl2's within 3%. A finer mesh moved most tested bulks' by at most about 1%. In seven films, of Cu, Ru, Mo, NiAl, MoP, CoSi and NbAs, a cutoff of 600 eV, 5 Å more vacuum, denser k-points or a finer mesh for the bands moved r²SCAN's conductance by at most 1.1%, its excess energy by 0.4% and its work function by 0.03 eV (0.7%). ", "lab_check": "The conductance hasn't been checked against measurements. The work functions missed our check, on 24 clean faces of ten elements, in films of 1.5 nm or more, against Derry, Kern and Worth's recommended values (as arXiv:1902.07811 quotes them). On average r²SCAN's were 0.28 eV (5.9%) off, PBEsol's 0.20 eV (4.2%) and RPBE's 0.41 eV (8.7%), mostly too low, where our mark was 5%. Their changes between faces were 38 to 43% off, against a mark of 35%, though about 89% had the right sign.", "results": {"r²SCAN": {"ballistic_conductance_along": {"[10-1]": {"in_quanta_of_2e2_over_h_per_nm_of_width": 16.3, "per_area_of_the_cross_section_per_fOhm_m2": 1.02, "the_bulk's_per_fOhm_m2": 1.17, "over_the_bulk's": 0.868, "over_the_bare_film's": 0.844, "quanta_with_the_chemical_potential_shifted_by_eV": {"-0.2": 15.7, "-0.1": 16.4, "+0.1": 15.8, "+0.2": 15.1}, "conductivity_over_the_bulk's_if_all_states_had_one_lifetime": 0.674}, "[1-21]": {"in_quanta_of_2e2_over_h_per_nm_of_width": 17.6, "per_area_of_the_cross_section_per_fOhm_m2": 1.1, "the_bulk's_per_fOhm_m2": 1.13, "over_the_bulk's": 0.973, "over_the_bare_film's": 0.974, "quanta_with_the_chemical_potential_shifted_by_eV": {"-0.2": 17.2, "-0.1": 17.7, "+0.1": 16.7, "+0.2": 16.1}, "conductivity_over_the_bulk's_if_all_states_had_one_lifetime": 0.843}}, "density_of_states_at_the_chemical_potential_per_eV_and_atom_of_the_conductor": 0.318, "the_bulk's_density_of_states": 0.282, "mean_of_the_two_faces'_work_functions_eV": 5.06, "adsorption_energy_eV_per_atom": -0.94, "moments_in_the_atoms'_spheres_muB": "none"}, "PBEsol": {"lengths_scaled_by": 0.9966, "ballistic_conductance_along": {"[10-1]": {"in_quanta_of_2e2_over_h_per_nm_of_width": 16.2, "per_area_of_the_cross_section_per_fOhm_m2": 1.02, "the_bulk's_per_fOhm_m2": 1.18, "over_the_bulk's": 0.858, "over_the_bare_film's": 0.834, "quanta_with_the_chemical_potential_shifted_by_eV": {"-0.2": 15.4, "-0.1": 16.3, "+0.1": 15.5, "+0.2": 14.8}, "conductivity_over_the_bulk's_if_all_states_had_one_lifetime": 0.657}, "[1-21]": {"in_quanta_of_2e2_over_h_per_nm_of_width": 17.6, "per_area_of_the_cross_section_per_fOhm_m2": 1.11, "the_bulk's_per_fOhm_m2": 1.14, "over_the_bulk's": 0.972, "over_the_bare_film's": 0.972, "quanta_with_the_chemical_potential_shifted_by_eV": {"-0.2": 17.0, "-0.1": 17.8, "+0.1": 16.6, "+0.2": 15.8}, "conductivity_over_the_bulk's_if_all_states_had_one_lifetime": 0.837}}, "density_of_states_at_the_chemical_potential_per_eV_and_atom_of_the_conductor": 0.341, "the_bulk's_density_of_states": 0.295, "mean_of_the_two_faces'_work_functions_eV": 5.05, "adsorption_energy_eV_per_atom": -0.96, "moments_in_the_atoms'_spheres_muB": "none"}, "RPBE": {"lengths_scaled_by": 1.0272, "ballistic_conductance_along": {"[10-1]": {"in_quanta_of_2e2_over_h_per_nm_of_width": 15.4, "per_area_of_the_cross_section_per_fOhm_m2": 0.94, "the_bulk's_per_fOhm_m2": 1.12, "over_the_bulk's": 0.84, "over_the_bare_film's": 0.823, "quanta_with_the_chemical_potential_shifted_by_eV": {"-0.2": 15.2, "-0.1": 15.5, "+0.1": 14.8, "+0.2": 15.3}, "conductivity_over_the_bulk's_if_all_states_had_one_lifetime": 0.652}, "[1-21]": {"in_quanta_of_2e2_over_h_per_nm_of_width": 17.2, "per_area_of_the_cross_section_per_fOhm_m2": 1.05, "the_bulk's_per_fOhm_m2": 1.07, "over_the_bulk's": 0.975, "over_the_bare_film's": 0.981, "quanta_with_the_chemical_potential_shifted_by_eV": {"-0.2": 16.9, "-0.1": 17.2, "+0.1": 16.2, "+0.2": 16.9}, "conductivity_over_the_bulk's_if_all_states_had_one_lifetime": 0.839}}, "density_of_states_at_the_chemical_potential_per_eV_and_atom_of_the_conductor": 0.351, "the_bulk's_density_of_states": 0.309, "mean_of_the_two_faces'_work_functions_eV": 4.98, "adsorption_energy_eV_per_atom": -0.57, "moments_in_the_atoms'_spheres_muB": "none"}}, "agreement_on_the_conductance_per_area": {"[10-1]": {"range_across_methods_as_percent_of_their_mean": 8, "it_is": "below the bulk's in every method"}, "[1-21]": {"range_across_methods_as_percent_of_their_mean": 5, "it_is": "within 3% of the bulk's in at least one method"}}, "inside_the_film": {"about": "In r²SCAN. The shares of the conductance along [10-1] weigh each state by its projections on the atoms' spheres, which favour d orbitals.", "layers": 6, "spacings_of_the_top_layers_in_the_bulk_and_here_A": [[2.064, 2.04], [2.064, 2.076], [2.064, 2.075]], "the_cover": {"atoms_per_nm2": 9.0, "height_over_the_conductor's_highest_atom_A": 2.04, "bonds_within_1.25_times_its_shortest_A": {"Cu": [2.38, 2.43, 2.94]}, "percent_of_the_conductance": 7.6}, "percent_of_the_conductance_by_layer_from_the_top": [["Cu2", 13.5], ["Cu2", 15.5], ["Cu2", 15.8], ["Cu2", 16.0], ["Cu2", 15.4], ["Cu2", 16.3]]}, "structure_in_r²SCAN": {"repeat_A": [[3.7926, 2.1896, 0.0], [-1.2642, 2.1896, 0.0]], "currents'_directions": {"[10-1]": [1.0, 0.0, 0.0], "[1-21]": [0.0, -1.0, 0.0]}, "atoms_A": [["Cu", 2.472, 1.404, 7.493], ["Cu", 1.211, 0.675, 9.545], ["Cu", -0.053, -0.054, 11.612], ["Cu", 2.467, 1.404, 13.684], ["Cu", 1.215, 0.669, 15.781], ["Cu", -0.071, -0.006, 17.796], ["Cu", 3.737, 3.594, 7.494], ["Cu", 2.476, 2.865, 9.543], ["Cu", 1.213, 2.136, 11.607], ["Cu", 3.741, 3.595, 13.684], ["Cu", 2.469, 2.875, 15.74], ["Cu", 1.204, 2.118, 17.805], ["Cl", 2.421, 2.27, 19.849]], "their_moments_muB": [0.0, 0.0, 0.0, 0.0, 0.0, 0.0, 0.0, 0.0, 0.0, 0.0, 0.0, 0.0]}, "notes_on_the_results": {"doubts": ["Cl atoms this close in their rows probably repel one another, so they bind more weakly than in a sparser cover, and their overlap may be much of the change in conductance."]}, "run_times": ["r²SCAN relaxation of a bulk crystal, in VASP (1 atoms): 18 s on 16 vCPUs (AMD EPYC).", "r²SCAN bands of a bulk crystal, in VASP (1 atoms): 175 s on 16 vCPUs (AMD EPYC).", "PBEsol relaxation of a bulk crystal, in VASP, 2 runs (1 atoms): 5 to 10 s each on 16 vCPUs (AMD EPYC).", "PBEsol bands of a bulk crystal, in VASP (1 atoms): 83 s on 16 vCPUs (AMD EPYC).", "RPBE relaxation of a bulk crystal, in VASP, 2 runs (1 atoms): 6 to 14 s each on 16 vCPUs (AMD EPYC).", "RPBE bands of a bulk crystal, in VASP (1 atoms): 78 s on 16 vCPUs (AMD EPYC).", "PBEsol relaxation of a film, in VASP, 10 runs (6 to 13 atoms): 57 to 2,410 s each on 16 vCPUs (AMD EPYC, Intel Xeon).", "r²SCAN relaxation of a film, in VASP, 4 runs (6 to 13 atoms): 193 to 2,284 s each on 16 vCPUs (AMD EPYC, Intel Xeon).", "r²SCAN single point of a film, in VASP, 8 runs (6 to 13 atoms): 118 to 8,106 s each on 16 vCPUs (AMD EPYC, Intel Xeon).", "r²SCAN bands of a film, in VASP, 2 runs (6 to 13 atoms): 312 to 12,783 s each on 16 vCPUs (AMD EPYC, Intel Xeon).", "r²SCAN single point of a bulk crystal, in VASP (1 atoms): 161 s on 16 vCPUs (AMD EPYC).", "PBEsol bands of a film, in VASP, 2 runs (6 to 13 atoms): 113 to 4,063 s each on 16 vCPUs (AMD EPYC).", "PBEsol single point of a bulk crystal, in VASP (1 atoms): 61 s on 16 vCPUs (AMD EPYC).", "RPBE bands of a film, in VASP, 2 runs (6 to 13 atoms): 195 to 5,960 s each on 16 vCPUs (AMD EPYC).", "RPBE single point of a bulk crystal, in VASP (1 atoms): 91 s on 16 vCPUs (AMD EPYC).", "r²SCAN relaxation of a molecule, in VASP, 2 runs (2 atoms): 20 to 36 s each on 16 vCPUs (Intel Xeon).", "r²SCAN single point of a molecule, in VASP (2 atoms): 18 s on 16 vCPUs (AMD EPYC).", "PBEsol single point of a film, in VASP, 2 runs (6 to 13 atoms): 226 to 6,217 s each on 16 vCPUs (AMD EPYC).", "PBEsol relaxation of a molecule, in VASP, 2 runs (2 atoms): 10 to 11 s each on 16 vCPUs (Intel Xeon).", "PBEsol single point of a molecule, in VASP (2 atoms): 6 s on 16 vCPUs (Intel Xeon).", "RPBE single point of a film, in VASP, 2 runs (6 to 13 atoms): 296 to 4,004 s each on 16 vCPUs (AMD EPYC, Intel Xeon).", "RPBE relaxation of a molecule, in VASP, 2 runs (2 atoms): 8 to 14 s each on 16 vCPUs (AMD EPYC).", "RPBE single point of a molecule, in VASP (2 atoms): 9 s on 16 vCPUs (AMD EPYC)."]}